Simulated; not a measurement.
{"formula": "BaAg2SiSe4", "space_group": "I-42m", "property": "large polarons", "method": {"name": "r²SCAN+rVV10, by Fröhlich's model and Feynman's solution of it, from the band masses, the Born charges and the vibrations at Γ, with the response to a field in r²SCAN", "program": "dft", "known_error": "In our tests on six simple semiconductors and halides, the electrons' coupling lay within 20% of the value that follows from measurements in five (listed by Devreese, arXiv:cond-mat/0004497) and was half of it in CuCl (whose measured phonon we took from memory), and holes, edges of d or f bands and compounds of Pb, Bi or Po weren't tested."}, "notes": ["Spin–orbit coupling is left out. Where the edge is made of the p, d or f levels of Se, it can change a mass severalfold, and the other values change with the mass.", "Masses are in electron masses, at the polar phonons' energy from each band edge, and α is the Fröhlich coupling. The model leaves out short-range forces, which can trap a carrier whatever its α.", "Here k is in the reciprocal vectors of the cell that is given.", "The remaining notes are on the crystal's structure and ground state.", "r²SCAN+rVV10 puts Cu's and Ag's filled d levels too high, so such a compound's gap is typically 0.6 to 1.1 eV too narrow, and can close."], "caution": "Some of these results are doubtful; see the notes after them.", "values": {"electron_frohlich_coupling": null, "electron_polaron_binding_meV": null, "electron_polaron_mass_m_e": null, "hole_frohlich_coupling": null, "hole_polaron_binding_meV": null, "hole_polaron_mass_m_e": null, "mean_longitudinal_polar_phonon_meV": null}, "structure": {"cell": {"a": 7.073, "c": 8.221}, "sites": [["Ag", "4d", 0, 0.5, 0.25], ["Ba", "2a", 0, 0, 0], ["Si", "2b", 0, 0, 0.5], ["Se", "8i", 0.1887, 0.1887, 0.3458]], "relaxed_in": "r²SCAN+rVV10", "starting_structure": "a calculated one from the Open Quantum Materials Database"}, "ground_state": {"method": "r²SCAN+rVV10", "program": "dft", "energy_above_hull_meV_per_atom": 0, "magnetic_order": "none"}, "notes_on_the_results": {"notes": ["A vibration at Γ is too near zero to tell whether the crystal would distort. It lies at 15i cm⁻¹, and its kinetic energy is 100% Ag.", "ε∞ is 6.63. What follows is for the undistorted crystal, and leaves out any vibration that stays imaginary with the long wave's own field. By the others, 1/ε∞ − 1/ε₀, as a mean over directions, is 0.0570. The longitudinal polar modes that screen most lie between 15 and 53 meV. One mean stands for them only roughly. Of all this, only ε∞ counts as a value.", "Electrons, at Γ: the conductivity mass is 0.18, and α uses ⟨√m⟩² = 0.18. Summed over the polar modes, α is 0.65, and with a mean phonon of 21 meV the length √(ħ/2mω) is 31.7 Å. The polaron is bound by 13.6 meV, and its mass is 0.20. None of these numbers for the electrons counts as a value, since the crystal may distort.", "Holes, at the zone-boundary point k = (0, 0, 1): the conductivity mass is 0.41, and α uses ⟨√m⟩² = 0.42. Summed over the polar modes, α is 0.99, and with a mean phonon of 21 meV the length √(ħ/2mω) is 20.8 Å. The polaron is bound by 20.8 meV, and its mass is 0.50. None of these numbers for the holes counts as a value, since the crystal may distort.", "With so narrow a calculated gap, ε∞ and a light band's mass can be far off, and the polarons' values with them."]}, "run_times": {"this_property": ["r²SCAN+rVV10 finite-difference Γ-point phonons with their ground state (8 atoms, 5×5×5 k-mesh): 43 s on 16 vCPUs (AMD EPYC).", "r²SCAN DFPT permittivity and Born charges with their ground state (8 atoms, 5×5×5 k-mesh, 5×5×5 k-mesh for the density and further k-points of its own for the field's response): 22 s on 16 vCPUs (AMD EPYC).", "r²SCAN+rVV10 single point with band energies, 2 runs (8 atoms, 5×5×5 k-mesh, bands at 49 k-points): 18 to 19 s each on 4 vCPUs (AMD EPYC).", "Together these used 20 vCPU-minutes."]}}